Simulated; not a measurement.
{"material": "amorphous In₇₃Ga₂₇ oxide", "nominal_atomic_percent": {"Ga": 10.8, "In": 29.2, "O": 60.0}, "how_its_cells_were_made": "The learned potential PET-MAD-S 1.6 cooled 6 melts of about 100 atoms (starting temperature 3300 to 3700 K) at 76 to 250 K/ps, with its pressure corrected to DFT's, to 45% of their starting temperature, and then to 300 K in a few ps. VASP, in r²SCAN+rVV10 without spin, then relaxed each glass's atoms and volume at 0 K. Springs kept the hot anions from pairing. So fast a quench leaves more disorder than a real glass has, and the composition may really crystallise or unmix.", "cell": "Number 6 of 6. One cell's values scatter about the glass's.", "atoms_in_the_cell": {"Ga": 11, "In": 29, "O": 60}, "structure": {"method": "A learned potential's quench, last relaxed in r²SCAN+rVV10 by our DFT code.", "cubic_cell_side_angstrom": 10.951, "positions_angstrom": {"Ga": [[4.51, 2.2, 1.48], [4.0, 1.56, 7.46], [6.1, 10.95, 3.41], [5.72, 4.5, 7.4], [8.87, 10.55, 8.65], [7.54, 5.19, 4.85], [1.74, 8.72, 0.48], [9.07, 4.7, 1.3], [2.52, 6.58, 5.12], [3.2, 6.26, 1.91], [9.5, 3.31, 3.81]], "In": [[8.68, 5.08, 8.98], [1.24, 0.73, 8.53], [4.38, 2.43, 4.62], [1.25, 1.29, 4.92], [3.12, 3.59, 10.21], [1.16, 3.83, 7.54], [1.4, 0.87, 1.09], [9.55, 7.94, 0.46], [0.26, 8.08, 8.48], [8.02, 8.03, 3.56], [9.82, 0.17, 3.01], [6.6, 10.66, 6.45], [9.68, 2.04, 10.8], [5.16, 7.86, 4.94], [6.19, 4.94, 2.17], [6.63, 2.12, 9.57], [10.03, 9.68, 6.0], [1.36, 4.14, 2.9], [4.98, 9.71, 8.92], [3.21, 6.57, 8.15], [0.52, 5.65, 10.7], [5.79, 6.29, 10.21], [9.2, 2.37, 6.8], [2.9, 9.7, 6.35], [4.36, 9.59, 1.49], [7.62, 7.62, 7.18], [1.14, 8.94, 3.54], [10.57, 5.97, 5.7], [7.59, 10.38, 0.69]], "O": [[7.64, 1.54, 0.29], [7.85, 8.34, 1.54], [5.61, 0.86, 8.18], [4.48, 7.75, 9.42], [8.82, 6.48, 4.74], [1.84, 4.95, 9.23], [2.0, 8.09, 7.4], [10.0, 6.77, 9.6], [4.1, 6.48, 6.16], [4.62, 5.03, 8.85], [1.0, 10.22, 5.56], [3.12, 8.48, 4.59], [5.97, 0.95, 4.92], [6.77, 5.72, 6.48], [4.7, 0.59, 2.31], [5.67, 10.02, 10.88], [0.43, 1.95, 6.92], [2.94, 5.57, 3.57], [10.26, 0.49, 1.07], [5.59, 9.16, 3.2], [10.08, 1.62, 4.46], [10.93, 4.3, 4.47], [0.84, 7.18, 4.52], [9.0, 9.68, 10.29], [1.21, 0.08, 3.06], [6.33, 6.32, 3.79], [2.4, 2.72, 3.99], [9.77, 4.11, 10.49], [3.28, 0.94, 5.84], [3.09, 10.78, 8.26], [2.72, 2.52, 8.4], [8.24, 3.47, 5.29], [7.16, 3.68, 8.34], [7.75, 0.04, 2.69], [4.76, 5.94, 1.04], [0.75, 1.8, 10.18], [1.52, 7.54, 10.11], [2.92, 8.07, 1.81], [7.36, 5.15, 0.42], [10.01, 4.43, 7.42], [8.85, 1.49, 8.82], [2.72, 2.5, 1.1], [8.68, 0.24, 6.56], [7.37, 6.68, 8.98], [10.33, 3.3, 2.02], [7.3, 9.56, 8.17], [4.94, 9.32, 6.75], [2.02, 5.08, 1.08], [10.7, 10.14, 8.19], [2.64, 10.3, 0.32], [4.8, 3.15, 6.55], [1.6, 5.54, 6.51], [10.17, 6.16, 1.39], [9.76, 7.79, 6.93], [8.11, 4.36, 2.92], [5.17, 3.26, 2.85], [5.01, 2.8, 10.75], [0.25, 8.8, 1.52], [7.16, 8.71, 5.4], [9.78, 9.27, 3.97]]}}, "density": {"method": "The volume that VASP's r²SCAN+rVV10 gave after the learned potential's quench.", "known_error": "It was 4% from the measured density (root mean square) in 45 oxide glasses and dense films.", "g_per_cm3": 6.39}, "thermal_conductivity": {"method": "Calculated by the harmonic theory of Allen and Feldman, in r²SCAN+rVV10 without spin, by our plane-wave PAW DFT code. That relaxed the cell's atoms again at its volume, to 0.003 eV/Å, and found its force constants by perturbation theory, at 500 eV and Γ. They were interpolated to 4×4×4 wavevectors, with the long-ranged forces of the Born charges. A mode's diffusivity sums its couplings to the others by the heat flux, and we gave that sum's delta function a Gaussian's standard deviation of 1 meV, which is four spacings of the lower half of the modes. The modes have Bose–Einstein statistics, and the structure is frozen at every temperature. Anharmonicity, the long free paths of sound waves, any electrons' heat and a film's interfaces are left out.", "known_error": "It usually reads low, and it failed its check on films. For about 55 bulk oxide glasses at room temperature, it gave a median 0.8 of the measured value, and 0.65 to 1.1 for eight in ten. About a quarter of those were measured as diffusivities, which we multiplied by our own heat capacities. For 19 oxide and nitride films the median was 0.8 too, but that range was 0.5 to 1.6, and it predicted the changes between one laboratory's films no better than assuming none. In–Zn and In–Ga–Zn oxides read 0.45 to 0.75, and no oxide of Hf or Zr could be checked. Other temperatures are nearly unchecked, and the cold values can be much lower still, as Si₃N₄'s was at 100 K.", "at_300_k_w_per_m_k": 0.774, "along_x_y_and_z_at_300_k_w_per_m_k": [0.776, 0.745, 0.8], "by_temperature_w_per_m_k": {"100 K": 0.449, "150 K": 0.581, "200 K": 0.671, "250 K": 0.732, "300 K": 0.774, "400 K": 0.824, "500 K": 0.851, "600 K": 0.867}}, "dielectric_response": {"method": "Perturbation theory in r²SCAN+rVV10 by our DFT code, on a shifted 2×2×2 mesh, with the ions' part from the harmonic modes at Γ. One soft mode can dominate that part in a cell.", "known_error": "These weren't themselves checked against measurements. In 356 oxide cells both constants were a median 2% above those of a method in VASP, whose static constant erred by about 25% against measured oxides. That one was 1.6 to 1.8 times too high for five of nine films with much La or Zr, and only 0.4 to 0.6 of the four highest measured constants, those of Nb₂O₅, SrTa₂O₆, LaLuO₃ and a bismuth borate.", "electronic_dielectric_constant": 4.26, "static_dielectric_constant": 15.1, "mean_born_charges_e": {"Ga": 2.88, "In": 3.26, "O": -2.1}}, "notes_on_the_results": {"remarks": ["3 of the 6 melts showed Bragg peaks at first, and ended amorphous only when cooled again, faster."]}, "run_times": ["r²SCAN+rVV10 relaxation, perturbation theory with a field and Allen–Feldman sums in our DFT code (100 atoms): 705 s on 16 vCPUs (AMD EPYC)."]}